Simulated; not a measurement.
{"formula": "Na3BP2", "space_group": "P2_1/c", "property": "point defect", "of": {"defect": "B on P's site", "site": ["P", "4e", 0.4475, 0.0605, 0.732]}, "method": {"name": "r²SCAN supercell at one k-point, searched from several starting structures in PBEsol, corrected for its size, and set against HSE06's band edges", "program": "VASP 6.6.1, with our DFT code for the band edges and the permittivity, our DFT code for the search for higher spins, and pydefect 0.10.1 for the correction", "known_error": "This sort of defect wasn't checked systematically, but donors' levels deeper than 0.1 eV were 0.4 eV from measured ones on average, and anion vacancies' 0.6 eV, and localised holes were up to 0.8 eV too deep; formation energies were 0.5 eV off for Schottky and Frenkel pairs, nearly all in halides, and a like calculation of neutral oxygen vacancies was 0.8 eV off."}, "notes": ["The remaining notes are on the crystal's structure and ground state.", "The gap in r²SCAN is typically 20 to 30% too narrow, by our tests."], "caution": "Some of these results are doubtful; see the notes after them.", "structure": {"cell": {"a": 6.97, "b": 9.227, "c": 9.112, "beta": 110.91}, "sites": [["Na", "4e", 0.2226, 0.0258, 0.3898], ["Na", "4e", 0.2417, 0.0676, 0.9761], ["Na", "4e", 0.2628, 0.7144, 0.1823], ["B", "4e", 0.226, 0.1715, 0.6821], ["P", "4e", 0.002, 0.7241, 0.3644], ["P", "4e", 0.4475, 0.0605, 0.732]], "relaxed_in": "r²SCAN", "starting_structure": "a measured one from the Crystallography Open Database"}, "values": {"host_band_gap_eV": 2.61, "stable_charges": null, "transition_levels": [{"charges": "+1/0", "above_valence_band_eV": null, "below_conduction_band_eV": null}, {"charges": "0/-1", "above_valence_band_eV": null, "below_conduction_band_eV": null}, {"charges": "-1/-2", "above_valence_band_eV": 2.18, "below_conduction_band_eV": 0.43, "kind": "hole localised at the defect"}], "formation_energy_with_fermi_level_at_valence_band_top_eV": {"+1": 3.36, "0": 3.39, "-1": 4.62, "-2": 6.79}, "formation_energy_with_fermi_level_in_mid_gap_eV": 3.31, "growth_for_these_energies": {"favours_the_defect": "most", "chemical_potentials_from_elements_at_0_K_eV": {"B": -0.26, "P": -0.71}, "in_equilibrium_with": ["the phases into which the crystal would decompose, in its place", "solid BP from the Materials Project", "solid B₆P from the Materials Project"]}, "opposite_growth": {"chemical_potentials_from_elements_at_0_K_eV": {"B": -0.33, "P": -0.64}, "in_equilibrium_with": ["the phases into which the crystal would decompose, in its place", "solid BP from the Materials Project", "solid Na₃P from the Materials Project", "solid Na₅P₄ (structure by analogy)"], "adds_to_formation_energy_eV": 0.13}, "unpaired_electrons": {"+1": 1, "0": 2, "-1": 1, "-2": 0}}, "ground_state": {"method": "r²SCAN", "program": "our DFT code", "energy_above_hull_meV_per_atom": 6, "magnetic_order": "none"}, "notes_on_the_results": {"notes": ["Charges from +2 to −2 were calculated, in a supercell of 72 atoms whose images lie 11.6 Å apart. There, at one mean-value k-point, away from Γ, VASP relaxed 15 defect structures with PBEsol, and then, with r²SCAN, the best at each charge that the defect held. A relaxation stops, often at its first step in the second functional, once it is predicted to gain under 4 meV more in the first or 8 meV in the second, and that gain is counted. One that runs out of steps may have up to 50 meV left. The size correction (after Kumagai and Oba) uses a static permittivity of 7.0 to 12.3 by axis. Of two sites it is on the one that is lowest at a charge of −2, by 0.00 eV in PBEsol. Its other charges were started only there, and on another site its levels may differ.", "Aligned by the mean electrostatic potential, HSE06's valence-band top lies 0.24 eV below r²SCAN's, and its conduction-band bottom 0.06 eV above r²SCAN's, whose gap is 2.31 eV with the supercell's settings. Unless it is said below, a deep level stays put while those edges move, so its depth changes by that edge's shift.", "The level (0/−1) isn't settled, since if the localised hole comes out too deep, it comes out too near the valence band. The crossing (0/−2) doesn't depend on that, and lies 1.70 eV above the valence-band top. At the level (−1/−2) the hole is localised on and around one B (one with 1 B neighbour). Its energy is taken from the orbital that it empties, in the distorted cell with that orbital filled, since r²SCAN would spread it out, and moves with the valence-band top from r²SCAN to HSE06. In our tests holes that spread this far over their neighbours came out 0.2 to 0.3 eV too deep in a cell of the usual size.", "At a charge of −2, it has 1 B at 1.54 Å, where P had 1 B at 1.77 Å. At a charge of 0, with two unpaired electrons and 78% of the atoms' spin on one B and one P, it has 1 B at 1.58 Å, where P had 1 B at 1.77 Å. At a charge of +1, with one unpaired electron and 83% of the atoms' spin on one B and one P, it has 1 B at 1.60 Å, where P had 1 B at 1.77 Å. At a charge of −1 the defect has the localised hole. 37% of its orbital is on one B, with 20% on one P and 16% on another B nearby. The first B's bond to B, of 1.54 Å, lengthens by 0.02 Å. Farther out, one Na at 4.01 Å moves most, by 0.20 Å outwards.", "These energies put the crystal 6 meV per atom above its competing phases of other formulas, which is within the functional's error, so it is taken as level with them, which narrows the chemical potentials' range or fixes them.", "Where a closed shell's last filled and first empty orbitals lay close in energy and were at least partly localised, our DFT code relaxed it in r²SCAN both without spin and as a triplet. For the charge of +2, where they lay 0.18 eV apart, the triplet puts a hole into the valence band, and so isn't counted as a state of the defect; its total energy is 0.06 eV lower than the closed shell's. With the true, wider gap the defect might hold such a triplet, so the spin at +2 is unsure in r²SCAN. No state with opposed spins and no net moment was sought.", "The following capture's numbers are only for information, and aren't settled, since the carrier is loosely trapped, and in GaN such a one's emission came out 0.8 eV too low. At a charge of −1 the defect can capture an electron from the conduction-band bottom, which frees 0.43 eV. The atoms then move, by 1.9 amu^½ Å in mass-weighted distance, and give 0.33 eV to phonons, so the emission peaks at 0.10 eV. Of that relaxation, 0.18 eV is the correction for the cell's size, mostly for the ions' polarisation beyond it. The motion and its forces are only those within the cell. By the forces that set off that motion, the phonons' mean energy is 46 meV, and so the Huang–Rhys factor is 7.3. That makes the band 0.29 eV wide at half its height in the cold, and 0.35 eV at 300 K. The two states' parabolas cross 0.01 eV up, which is the classical barrier to capture without light. Any error in HSE06's gap passes into these energies.", "This method gives each carrier all of its band edge's move from r²SCAN to HSE06, or none of it, though a carrier may really take a part. Carriers that several atoms near the defect share are given none, which may leave the calculated state too low at a charge of +2 and +1. So the energy at a charge of +2 turns on that, and isn't settled. That leaves the list of stable charges and the level (+1/0) unsettled.", "These numbers aren't settled, and are only for information. The charges that came out stable are +1, 0, −1 and −2. With the Fermi level at the valence-band top, the formation energy came out at 3.79 eV at a charge of +2. Counted from the valence-band top, the runs put the level (+1/0) at 0.03 eV and the level (0/−1) at 1.22 eV.", "Each charge's spin was chosen at a k-point that splits degenerate levels, and in PBEsol unless another came close there or a triplet was run as above, so a higher one may be the true one. Only the nearest neighbours are listed, so longer bonds may be left out. HSE06 often makes so wide a gap too narrow, by a few tenths of an eV or, in the widest, by over 2 eV, so levels may lie further from one edge or both than is given, and one just inside the true gap may be missed. The edges' error also passes into the formation energies of charged states, and of those with a shallow or localised carrier.", "The remaining notes are on the crystal's structure and ground state.", "An estimate puts this formula's other structure higher. It rests on a stored DFT result in our DFT code's r²SCAN+rVV10, shifted by a fit to the scale of our DFT code's r²SCAN. Only the shift depends on a structure that a learned potential relaxed."]}, "run_times": {"this_property": ["Our DFT code, r²SCAN single point (24 atoms, 20 k-points): 23 s on 4 vCPUs (AMD EPYC 7R43).", "Our DFT code, HSE06 single point with band energies (24 atoms, 20 k-points, bands at 4 k-points): 3.0 min on 32 vCPUs (Intel Xeon).", "Our DFT code, r²SCAN single point with band energies (24 atoms, 40 k-points, bands at 4 k-points): 9 s on 16 vCPUs (AMD EPYC).", "Our DFT code, r²SCAN DFPT Γ-point phonons, permittivity and Born charges with their ground state (24 atoms, 24 k-points, further k-points of its own for the field's response): 60 s on 16 vCPUs (AMD EPYC).", "pydefect, finite-size charge corrections, 22 runs: 2 to 5 s each on 4 vCPUs (AMD EPYC), summing to 54 s.", "Our DFT code, r²SCAN relaxation of a supercell's atoms, to compare its spins, 2 runs (72 atoms, 1 k-point): 27 s (2 steps) and 4.8 min (spin-polarised, 3 steps) on 4 vCPUs (Intel Xeon).", "Its runs, timed or not, include those on the perfect crystal, and any on an element, but not those behind its hull of competing phases."]}}